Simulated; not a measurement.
{"formula": "Tl3Cd2I7", "space_group": "Pbam", "property": "phonon spectrum", "method": {"name": "harmonic phonons by finite displacements in r²SCAN+rVV10", "program": "Our DFT code for the forces and phonopy 4.13 for the interpolation, with our own scripts for the force constants and sums", "known_error": "In our tests of r²SCAN, 11 of 136 crystals with a measured structure had an imaginary mode, and in 7 crystals whose lowest mode was at 20i to 73i cm⁻¹, VASP's lay within 9 cm⁻¹ of it."}, "notes": ["The force constants are from frozen waves at 8 distinct wavevectors, on a superlattice that is at least 9 Å across.", "The LO–TO splitting is from Born charges and ε∞ found by perturbation theory in our DFT code with r²SCAN.", "The optical frequencies at Γ are without the shift of the longitudinal modes.", "The zone's boundary is listed only where a wave doubles the cell.", "The dispersion's lines are in the reciprocal axes of the conventional cell, and run from Γ up to the wave that doubles the primitive cell. A point with * is interpolated, which is least sure for the lowest branches, and can make a real mode imaginary. At ζ = 0 the longitudinal modes have their shift for that direction. On a superlattice under 10 Å across, a low mode with * can be off by half or more, as one was in our test of HfVGe.", "A negative frequency is an imaginary one.", "Wavevectors q are in the reciprocal axes of the conventional cell.", "The vibrations are calculated without spin–orbit coupling, which can shift them with such heavy atoms.", "The remaining notes are on the crystal's structure and ground state.", "Without spin–orbit coupling, the gap in r²SCAN+rVV10 of a halide of Tl or Pb is typically about 10% too narrow.", "With spin–orbit coupling a gap in r²SCAN+rVV10 is usually too narrow, so it needn't be nearer the real one than the gap without."], "caution": "Some of these results are doubtful; see the notes after them.", "structure": {"cell": {"a": 13.508, "b": 14.867, "c": 4.533}, "sites": [["Tl", "2a", 0, 0, 0], ["Tl", "4g", 0.1129, 0.3546, 0], ["Cd", "4h", 0.2253, 0.6051, 0.5], ["I", "2d", 0, 0.5, 0.5], ["I", "4g", 0.1513, 0.6989, 0], ["I", "4h", 0.075, 0.1802, 0.5], ["I", "4h", 0.2011, 0.9306, 0.5]], "relaxed_in": "r²SCAN+rVV10", "starting_structure": "a calculated one from the Materials Project"}, "values": {"has_imaginary_modes": true, "most_imaginary_frequency_cm-1": -27, "most_imaginary_at": "q = (1/2, 1/2, 1/2)", "highest_frequency_cm-1": 170, "optical_frequencies_at_gamma_cm-1": [-26, -22, 18, 19, 20, 22, 23, 25, 26, 26, 27, 27, 32, 33, 34, 34, 35, 35, 35, 36, 36, 39, 40, 42, 42, 43, 44, 46, 46, 46, 46, 50, 52, 53, 53, 55, 56, 56, 57, 58, 59, 62, 62, 65, 65, 69, 73, 73, 74, 86, 86, 87, 87, 100, 101, 102, 107, 112, 113, 114, 114, 124, 124, 124, 124, 161, 161, 168, 169], "highest_longitudinal_frequency_at_gamma_cm-1": 170, "frequencies_at_zone_boundary_cm-1": {"q = (1/2, 1/2, 1/2)": [-27, -27, 21, 21, 25, 25, 28, 28, 28, 28, 31, 31, 31, 31, 32, 32, 34, 34, 38, 38, 39, 39, 46, 46, 46, 46, 50, 50, 51, 51, 52, 52, 52, 52, 56, 56, 58, 58, 59, 59, 62, 62, 65, 65, 68, 68, 70, 70, 74, 74, 75, 75, 78, 78, 78, 78, 102, 102, 107, 107, 118, 118, 119, 119, 132, 132, 132, 132, 159, 159, 159, 159], "q = (1/2, 0, 1/2)": [-27, -27, 22, 22, 24, 24, 26, 26, 27, 27, 31, 31, 32, 32, 34, 34, 35, 35, 37, 37, 42, 42, 45, 45, 46, 46, 48, 48, 50, 50, 52, 52, 54, 54, 56, 56, 58, 58, 60, 60, 62, 62, 64, 64, 70, 70, 71, 71, 72, 72, 74, 74, 78, 78, 78, 78, 102, 102, 107, 107, 117, 117, 120, 120, 132, 132, 133, 133, 158, 158, 160, 160], "q = (0, 0, 1/2)": [-25, -18, 22, 22, 22, 24, 25, 26, 26, 27, 30, 31, 31, 32, 33, 34, 35, 36, 38, 39, 40, 41, 45, 46, 47, 47, 48, 48, 48, 49, 50, 51, 52, 55, 55, 56, 57, 59, 59, 60, 61, 61, 62, 65, 68, 68, 71, 72, 73, 74, 74, 75, 77, 78, 79, 79, 102, 103, 104, 108, 116, 117, 119, 122, 132, 132, 133, 133, 158, 158, 160, 160], "q = (0, 1/2, 0)": [-23, -23, 11, 11, 14, 14, 20, 20, 23, 23, 24, 24, 27, 27, 29, 29, 32, 32, 33, 33, 35, 35, 36, 36, 40, 40, 43, 43, 44, 44, 45, 45, 46, 46, 52, 52, 54, 54, 55, 55, 57, 57, 61, 61, 62, 62, 64, 64, 73, 73, 79, 79, 87, 87, 87, 87, 100, 100, 105, 105, 113, 113, 115, 115, 124, 124, 124, 124, 164, 164, 168, 168], "q = (0, 1/2, 1/2)": [-22, -22, 21, 21, 25, 25, 26, 26, 27, 27, 31, 31, 32, 32, 33, 33, 34, 34, 37, 37, 42, 42, 46, 46, 46, 46, 47, 47, 48, 48, 53, 53, 54, 54, 56, 56, 57, 57, 58, 58, 61, 61, 65, 65, 68, 68, 71, 71, 74, 74, 74, 74, 78, 78, 78, 78, 102, 102, 107, 107, 117, 117, 120, 120, 132, 132, 132, 132, 159, 159, 159, 159], "q = (1/2, 1/2, 0)": [-20, -20, 15, 15, 18, 18, 20, 20, 20, 20, 25, 25, 28, 28, 31, 31, 31, 31, 34, 34, 34, 34, 36, 36, 36, 36, 44, 44, 44, 44, 45, 45, 49, 49, 51, 51, 54, 54, 55, 55, 56, 56, 60, 60, 62, 62, 66, 66, 72, 72, 81, 81, 83, 83, 88, 88, 103, 103, 104, 104, 112, 112, 117, 117, 124, 124, 124, 124, 165, 165, 167, 167], "q = (1/2, 0, 0)": [-17, -17, 13, 13, 14, 14, 21, 21, 24, 24, 25, 25, 27, 27, 27, 27, 33, 33, 33, 33, 35, 35, 36, 36, 41, 41, 43, 43, 44, 44, 45, 45, 47, 47, 52, 52, 53, 53, 55, 55, 56, 56, 60, 60, 62, 62, 66, 66, 72, 72, 79, 79, 84, 84, 88, 88, 104, 104, 104, 104, 111, 111, 119, 119, 124, 124, 124, 124, 161, 161, 169, 169]}, "dispersion_cm-1": {"(ζ, 0, 0)": {"ζ = 0": [-22, -10, 0, 0, 0, 18, 19, 21, 22, 23, 25, 26, 26, 27, 27, 32, 33, 34, 34, 35, 35, 35, 36, 39, 39, 42, 43, 43, 43, 44, 46, 46, 46, 46, 50, 53, 53, 53, 55, 56, 56, 58, 59, 62, 62, 63, 65, 65, 70, 73, 74, 81, 86, 87, 87, 87, 101, 102, 106, 107, 113, 114, 114, 119, 124, 124, 124, 124, 161, 161, 168, 170], "ζ = 1/4*": [-21, -12, 7, 8, 13, 18, 20, 20, 20, 23, 25, 26, 26, 27, 27, 32, 32, 32, 33, 35, 35, 35, 36, 40, 40, 40, 42, 43, 43, 44, 45, 46, 46, 47, 51, 53, 53, 53, 55, 56, 56, 58, 59, 61, 62, 62, 66, 66, 70, 74, 75, 81, 85, 85, 88, 88, 102, 103, 106, 106, 110, 113, 117, 119, 124, 124, 124, 124, 161, 161, 168, 170], "ζ = 1/2": [-17, -17, 13, 13, 14, 14, 21, 21, 24, 24, 25, 25, 27, 27, 27, 27, 33, 33, 33, 33, 35, 35, 36, 36, 41, 41, 43, 43, 44, 44, 45, 45, 47, 47, 52, 52, 53, 53, 55, 55, 56, 56, 60, 60, 62, 62, 66, 66, 72, 72, 79, 79, 84, 84, 88, 88, 104, 104, 104, 104, 111, 111, 119, 119, 124, 124, 124, 124, 161, 161, 169, 169]}, "(0, ζ, 0)": {"ζ = 0": [-26, -19, 0, 0, 0, 18, 19, 20, 22, 23, 25, 26, 26, 27, 30, 32, 33, 34, 34, 35, 35, 35, 36, 36, 39, 40, 42, 43, 44, 44, 46, 46, 46, 46, 50, 52, 53, 53, 55, 56, 56, 57, 58, 61, 62, 62, 65, 69, 73, 73, 74, 83, 87, 87, 87, 87, 100, 101, 102, 107, 112, 114, 114, 115, 124, 124, 124, 124, 161, 167, 168, 169], "ζ = 1/4*": [-26, -20, 6, 7, 12, 15, 19, 20, 20, 23, 25, 27, 27, 28, 30, 30, 32, 32, 34, 34, 34, 35, 36, 37, 39, 39, 43, 43, 43, 44, 45, 46, 46, 48, 49, 53, 53, 53, 55, 55, 57, 58, 58, 61, 62, 62, 64, 67, 73, 74, 76, 81, 87, 87, 87, 87, 100, 101, 103, 107, 113, 114, 114, 115, 124, 124, 124, 124, 162, 167, 167, 169], "ζ = 1/2": [-23, -23, 11, 11, 14, 14, 20, 20, 23, 23, 24, 24, 27, 27, 29, 29, 32, 32, 33, 33, 35, 35, 36, 36, 40, 40, 43, 43, 44, 44, 45, 45, 46, 46, 52, 52, 54, 54, 55, 55, 57, 57, 61, 61, 62, 62, 64, 64, 73, 73, 79, 79, 87, 87, 87, 87, 100, 100, 105, 105, 113, 113, 115, 115, 124, 124, 124, 124, 164, 164, 168, 168]}, "(0, 0, ζ)": {"ζ = 0": [-26, -22, 0, 0, 0, 18, 19, 20, 22, 23, 26, 26, 27, 27, 27, 32, 33, 34, 34, 35, 35, 35, 36, 36, 39, 40, 42, 43, 44, 44, 46, 46, 46, 46, 50, 52, 53, 55, 56, 56, 57, 58, 59, 59, 62, 65, 65, 69, 73, 73, 74, 78, 86, 87, 87, 87, 100, 101, 102, 107, 112, 113, 114, 114, 124, 124, 124, 137, 161, 161, 168, 169], "ζ = 1/4*": [-26, -24, 20, 21, 21, 22, 23, 24, 26, 28, 28, 29, 30, 31, 31, 31, 33, 33, 37, 38, 40, 41, 41, 42, 42, 44, 44, 44, 47, 49, 50, 50, 52, 52, 53, 54, 56, 58, 58, 59, 60, 61, 62, 63, 67, 68, 69, 70, 72, 73, 75, 76, 79, 80, 81, 81, 101, 103, 105, 106, 110, 111, 112, 113, 132, 132, 133, 135, 160, 160, 161, 162], "ζ = 1/2": [-25, -18, 22, 22, 22, 24, 25, 26, 26, 27, 30, 31, 31, 32, 33, 34, 35, 36, 38, 39, 40, 41, 45, 46, 47, 47, 48, 48, 48, 49, 50, 51, 52, 55, 55, 56, 57, 59, 59, 60, 61, 61, 62, 65, 68, 68, 71, 72, 73, 74, 74, 75, 77, 78, 79, 79, 102, 103, 104, 108, 116, 117, 119, 122, 132, 132, 133, 133, 158, 158, 160, 160]}}, "density_of_states": {"bin_width_cm-1": 10, "percent_of_modes": [0, 2, 12, 13, 13, 13, 9, 9, 3, 0, 6, 5, 2, 4, 0, 2, 3], "percent_imaginary": 2.8}, "mean_frequency_cm-1": null, "zero_point_energy_meV_per_atom": null, "vibrational_entropy_J_per_K_mol_atoms": null, "isochoric_heat_capacity_J_per_K_mol_atoms": null}, "ground_state": {"method": "r²SCAN+rVV10", "program": "our DFT code", "energy_above_hull_meV_per_atom": 12, "magnetic_order": "none"}, "notes_on_the_results": {"notes": ["There are imaginary modes at 8 of the 8 wavevectors that were calculated. The lowest calculated mode is 27i cm⁻¹ at q = (1/2, 1/2, 1/2). It has 49% of its kinetic energy on Cd and 48% on I. Cd moves furthest. So the crystal would distort at 0 K, unless zero-point motion prevents it. Heat can make such a structure stable, which harmonic phonons can't show.", "The sums over the modes don't count as values, since they need every mode to be real. With every imaginary mode, which is 2.8% of all, taken as a real one of the same size, the sums over the zone give a mean frequency of 65 cm⁻¹, a zero-point energy of 12.1 meV per atom, and at 298 K an entropy of 58.2 and a heat capacity of 24.7 J/(K·mol of atoms). The lowest gap in the spectrum runs from 88 to 100 cm⁻¹.", "The remaining notes are on the crystal's structure and ground state.", "The ground state's band edges weren't searched for again with spin–orbit coupling, so its gap with that may be too wide."]}, "run_times": {"this_property": ["Our DFT code, r²SCAN+rVV10 single point, 106 runs: from 17 s (24 atoms, 32 k-points) to 3.7 min (48 atoms, 16 k-points) on 16 vCPUs, summing to 2.5 h.", "Our DFT code, r²SCAN DFPT permittivity and Born charges with their ground state (24 atoms, 20 k-points, further k-points of its own for the field's response): 99 s on 16 vCPUs (Intel Xeon).", "phonopy, phonon spectrum and thermal properties from given force constants (24 atoms): 7 s on 4 vCPUs (AMD EPYC).", "phonopy, phonon density of states from given force constants (24 atoms): 3 s on 4 vCPUs (AMD EPYC).", "phonopy, phonon dispersion from given force constants (24 atoms): 4 s on 4 vCPUs (AMD EPYC).", "Together these used 41 vCPU-hours."]}}